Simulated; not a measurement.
{"formula": "Sr2BiAlO6", "space_group": "P2_1/c", "property": "orbital make-up of the electronic states", "method": {"name": "r²SCAN, with Löwdin's projections of the states", "program": "our DFT code", "known_error": "In our tests on 61 crystals, our DFT code and VASP agreed within 0.05 eV on a centre and 1 point on a share nine times in ten, but another choice of orbitals often changes a share by 10 to 60% of itself, and typically moves a centre by 0.1 eV, or by 0.3 for an early metal's d and 0.7 for a metal's p."}, "notes": ["Our DFT code projects the states on free atoms' orbitals, made orthogonal by Löwdin's method, and our own script averages over energy, so counts and shares are approximate.", "A shell's centre is the mean energy of the middle 80% of its filled states, over all its element's atoms, and its marks are the means around their 10% and 90% points. Its count includes its share of the bonds, so a formally empty shell has one too.", "What a shell has below the lowest energy that is counted, as in the 2s bands of N, O and F, is left out, so its count can be short.", "Energies are from the valence-band top, and states are counted down to −12 eV, or −17 for Bi 6s. A shell may have gaps between its marks, so its centre is a mean and needn't be a level. Weight in a distant band can pull a mark far out, and the centre too.", "The shares of the highest filled and the lowest empty state are means over any states that are degenerate with them. Those within 0.3 eV can differ, since a flatter band nearby can outweigh that state.", "The rest of the states lies in shells that aren't named, such as most elements' outer s, or in no orbital, as between the atoms. Most metals' empty p shells aren't projected on, so their neighbours' counts and shares take in part of that weight.", "The empty d shell of Sr is projected on for the shares, and not for the counts.", "The d shell of Sr is wide enough to take in part of the neighbours' states, so its weight in the filled states can be too high.", "These states are calculated without spin–orbit coupling, which would split Bi 6p.", "The remaining notes are on the crystal's structure and ground state.", "The gap in r²SCAN is typically 20 to 30% too narrow, by our tests."], "values": {"filled_shells": {"Bi 6s": {"electrons_per_atom": 0.9, "centre_eV": -9.04, "lower_mark_eV": -9.6, "upper_mark_eV": -7.6}, "Bi 6p": {"electrons_per_atom": 1.1, "centre_eV": -4.32, "lower_mark_eV": -5.6, "upper_mark_eV": -2.1}, "Al 3p": {"electrons_per_atom": 0.7, "centre_eV": -3.58, "lower_mark_eV": -6.0, "upper_mark_eV": -2.0}, "O 2p": {"electrons_per_atom": 5.2, "centre_eV": -1.85, "lower_mark_eV": -4.7, "upper_mark_eV": -0.5}}, "shares_within_0.3_eV_of_the_valence_band_top_percent": {"O 2p": 96, "Sr 4d": 2, "the rest": 2}, "shares_within_0.3_eV_of_the_conduction_band_bottom_percent": {"O 2p": 50, "Bi 6s": 27, "Al 3p": 1, "Sr 4d": 1, "the rest": 22}, "shares_of_the_highest_filled_state_percent": {"O 2p": 96, "Sr 4d": 2, "the rest": 1}, "shares_of_the_lowest_empty_state_percent": {"O 2p": 50, "Bi 6s": 24, "the rest": 25}}, "structure": {"cell": {"a": 5.636, "b": 5.608, "c": 9.721, "beta": 125.3}, "sites": [["Sr", "4e", 0.2544, 0.0162, 0.751], ["Bi", "2a", 0, 0, 0], ["Al", "2d", 0.5, 0, 0.5], ["O", "4e", 0.2053, 0.0057, 0.2605], ["O", "4e", 0.2669, 0.7176, 0.0288], ["O", "4e", 0.3122, 0.2373, 0.029]], "relaxed_in": "r²SCAN", "starting_structure": "a calculated one from the Alexandria database"}, "ground_state": {"method": "r²SCAN", "program": "our DFT code", "energy_above_hull_meV_per_atom": 21, "magnetic_order": "none"}, "run_times": {"this_property": ["Our DFT code, r²SCAN single point with density of states, 2 runs (20 atoms, 100 k-points, 700-point k-mesh for the density of states): 41 to 42 s each on 16 vCPUs (AMD EPYC).", "Of these, the runs added for the analysis of the shells (methods run: r²SCAN) used 11 vCPU-minutes.", "Of these, the runs added for the analysis of the band edges (methods run: r²SCAN) used 11 vCPU-minutes.", "A calculation may also rest on runs that weren't added for it."]}}